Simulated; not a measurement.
{"material": "amorphous Si₅₀K₃₀Na₂₀ oxide", "nominal_atomic_percent": {"K": 13.33, "Na": 8.89, "O": 55.56, "Si": 22.22}, "how_its_cells_were_made": "The learned potential PET-MAD-S 1.6 cooled 6 melts of about 99 atoms (starting temperature 3600 to 4200 K) at 80 to 92 K/ps, with its pressure corrected to DFT's, to 45% of their starting temperature, and then to 300 K in a few ps. VASP, in r²SCAN+rVV10 without spin, then relaxed each glass's atoms and volume at 0 K. Springs kept the hot anions from pairing. So fast a quench leaves more disorder than a real glass has, and the composition may really crystallise or unmix.", "cell": "Number 4 of 6. One cell's values scatter about the glass's.", "atoms_in_the_cell": {"K": 14, "Na": 8, "O": 55, "Si": 22}, "structure": {"method": "A learned potential's quench, last relaxed in r²SCAN+rVV10 by our DFT code.", "cubic_cell_side_angstrom": 11.472, "positions_angstrom": {"K": [[8.16, 11.23, 10.37], [7.12, 5.2, 6.81], [8.51, 6.33, 10.92], [4.8, 1.31, 2.18], [8.53, 1.55, 1.44], [3.25, 9.56, 11.2], [1.05, 11.26, 5.37], [9.37, 6.94, 3.87], [5.87, 8.68, 2.32], [6.82, 4.16, 2.99], [8.61, 10.49, 4.11], [9.0, 8.24, 7.55], [5.16, 1.11, 8.86], [11.04, 4.3, 10.48]], "Na": [[3.63, 5.83, 1.66], [10.03, 2.83, 5.25], [2.46, 3.22, 0.5], [1.54, 6.55, 9.65], [2.83, 2.34, 4.24], [11.44, 5.03, 4.69], [8.25, 3.16, 10.03], [0.34, 7.41, 6.58]], "O": [[5.62, 10.07, 5.08], [3.53, 0.15, 4.35], [2.35, 3.42, 6.31], [2.04, 1.78, 2.07], [4.6, 3.87, 1.23], [11.2, 9.49, 7.05], [0.27, 8.88, 9.65], [6.0, 5.16, 10.81], [11.41, 7.21, 0.11], [6.42, 2.48, 11.3], [6.41, 9.11, 7.51], [11.17, 6.33, 8.51], [10.26, 2.06, 9.95], [3.02, 5.96, 6.07], [5.46, 1.16, 5.87], [11.05, 11.3, 9.0], [4.51, 4.07, 4.83], [7.08, 1.51, 3.71], [11.36, 0.19, 2.47], [4.02, 8.8, 8.65], [9.51, 4.18, 3.55], [0.47, 2.11, 4.23], [3.94, 10.84, 6.92], [5.83, 10.15, 9.96], [3.16, 7.78, 4.04], [6.09, 7.45, 9.51], [9.76, 6.0, 6.27], [7.92, 0.34, 6.11], [9.09, 4.23, 0.86], [9.96, 1.54, 7.28], [9.08, 4.68, 8.54], [1.74, 7.18, 2.01], [4.61, 7.34, 0.29], [7.96, 10.43, 1.47], [1.91, 10.31, 8.35], [7.6, 1.47, 8.61], [11.39, 4.15, 7.05], [1.24, 9.48, 3.18], [7.71, 2.68, 6.16], [4.2, 3.4, 10.11], [0.59, 7.17, 4.44], [1.74, 5.31, 0.21], [0.89, 1.96, 8.12], [7.59, 8.3, 5.26], [9.6, 9.09, 11.27], [5.08, 7.6, 5.85], [11.23, 5.4, 2.04], [11.02, 2.75, 1.8], [2.63, 8.53, 6.47], [4.44, 4.3, 7.58], [10.21, 9.28, 2.34], [3.87, 5.98, 9.56], [8.16, 7.73, 1.64], [2.06, 4.24, 8.74], [0.59, 9.78, 0.62]], "Si": [[10.24, 5.34, 7.66], [5.14, 6.53, 10.51], [6.25, 8.78, 5.9], [3.67, 4.47, 9.01], [0.8, 6.2, 1.1], [10.11, 4.13, 2.07], [0.13, 10.11, 2.17], [0.57, 1.76, 2.67], [3.5, 7.43, 5.6], [3.14, 9.61, 7.58], [6.96, 1.46, 5.28], [5.39, 3.67, 11.33], [4.59, 11.3, 5.46], [8.84, 9.12, 1.33], [11.18, 8.76, 11.15], [0.3, 9.98, 8.42], [3.67, 4.43, 6.1], [10.87, 1.42, 8.68], [1.27, 3.43, 7.53], [8.32, 1.51, 7.24], [5.65, 8.95, 8.97], [1.59, 7.89, 3.48]]}}, "density": {"method": "The volume that VASP's r²SCAN+rVV10 gave after the learned potential's quench.", "known_error": "It was 4% from the measured density (root mean square) in 45 oxide glasses and dense films.", "g_per_cm3": 2.45}, "thermal_conductivity": {"method": "Calculated by the harmonic theory of Allen and Feldman, in r²SCAN+rVV10 without spin, by our plane-wave PAW DFT code. That relaxed the cell's atoms again at its volume, to 0.003 eV/Å, and found its force constants by perturbation theory, at 500 eV and Γ. They were interpolated to 4×4×4 wavevectors, with the long-ranged forces of the Born charges. A mode's diffusivity sums its couplings to the others by the heat flux, and we gave that sum's delta function a Gaussian's standard deviation of 1.1 meV, which is four spacings of the lower half of the modes. The modes have Bose–Einstein statistics, and the structure is frozen at every temperature. Anharmonicity, the long free paths of sound waves, any electrons' heat and a film's interfaces are left out.", "known_error": "It usually reads low, and it failed its check on films. For about 55 bulk oxide glasses at room temperature, it gave a median 0.8 of the measured value, and 0.65 to 1.1 for eight in ten. About a quarter of those were measured as diffusivities, which we multiplied by our own heat capacities. For 19 oxide and nitride films the median was 0.8 too, but that range was 0.5 to 1.6, and it predicted the changes between one laboratory's films no better than assuming none. In–Zn and In–Ga–Zn oxides read 0.45 to 0.75, and no oxide of Hf or Zr could be checked. Other temperatures are nearly unchecked, and the cold values can be much lower still, as Si₃N₄'s was at 100 K.", "at_300_k_w_per_m_k": 0.589, "along_x_y_and_z_at_300_k_w_per_m_k": [0.526, 0.679, 0.561], "by_temperature_w_per_m_k": {"100 K": 0.369, "150 K": 0.463, "200 K": 0.52, "250 K": 0.56, "300 K": 0.589, "400 K": 0.628, "500 K": 0.654, "600 K": 0.67}}, "dielectric_response": {"method": "Perturbation theory in r²SCAN+rVV10 by our DFT code, on a shifted 2×2×2 mesh, with the ions' part from the harmonic modes at Γ. One soft mode can dominate that part in a cell.", "known_error": "These weren't themselves checked against measurements. In 356 oxide cells both constants were a median 2% above those of a method in VASP, whose static constant erred by about 25% against measured oxides. That one was 1.6 to 1.8 times too high for five of nine films with much La or Zr, and only 0.4 to 0.6 of the four highest measured constants, those of Nb₂O₅, SrTa₂O₆, LaLuO₃ and a bismuth borate.", "electronic_dielectric_constant": 2.28, "static_dielectric_constant": 6.5, "mean_born_charges_e": {"K": 1.16, "Na": 1.04, "O": -1.61, "Si": 2.91}}, "run_times": ["r²SCAN+rVV10 relaxation, perturbation theory with a field and Allen–Feldman sums in our DFT code (99 atoms): 534 s on 16 vCPUs (AMD EPYC)."]}